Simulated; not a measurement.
{"formula": "NaS2", "space_group": "I-42d", "property": "band gap under pressure", "method": {"name": "r²SCAN, from cells of slightly less and more volume with the shape and atoms relaxed, at 0 K", "program": "dft", "known_error": "In our tests of r²SCAN on nine mostly stiff crystals without moments, the gap's dE/d ln V was on average 1.0 eV from the measured one and its dE/dP 7 meV per GPa, though a soft crystal's error per GPa can be many times that."}, "notes": ["The remaining notes are on the crystal's structure and ground state.", "The gap in r²SCAN is typically 20 to 30% too narrow, by our tests."], "caution": "Some of these results are doubtful; see the notes after them.", "structure": {"cell": {"a": 9.622, "c": 11.714}, "sites": [["Na", "8c", 0, 0, 0.1747], ["Na", "8d", 0.2708, 0.25, 0.125], ["S", "16e", 0.0325, 0.2531, 0.2968], ["S", "16e", 0.1171, 0.6468, 0.6483]], "relaxed_in": "r²SCAN", "starting_structure": "a measured one from the Crystallography Open Database"}, "values": {"gap_slope_with_pressure_meV_per_GPa": -26.6, "gap_slope_with_log_volume_eV": 0.6, "least_direct_gap_slope_with_log_volume_eV": 0.23, "hydrostatic_bulk_modulus_GPa": 22.7}, "ground_state": {"method": "r²SCAN", "program": "dft", "energy_above_hull_meV_per_atom": 0, "band_gap_eV": 2.28, "magnetic_order": "none"}, "notes_on_the_results": {"notes": ["With 2% less and more volume (steps of 0.02 in ln V), and the shape and atoms relaxed, the pressure changes by +0.48 and −0.43 GPa, which is a bulk modulus of 22.7 GPa. Each 1% of volume changes a by 0.30% and c by 0.40%.", "The r²SCAN gap changes by −12 meV when squeezed and by +12 meV when stretched, so dE/d ln V is 0.60 eV and dE/dP is −26.6 meV per GPa.", "The least direct gap changes by −5 meV when squeezed and by +4 meV when stretched, so its dE/d ln V is 0.23 eV and its dE/dP is −10.3 meV per GPa.", "A slope of under 1 eV in the volume is within the method's error, so even its sign is unsure."]}, "run_times": {"this_property": ["r²SCAN relaxation in a fixed cell, 5 runs (24 atoms, 72 k-points): from 12 s (2 steps) to 36 s (4 steps) on 16 vCPUs (AMD EPYC), summing to 2.0 min.", "r²SCAN single point with band energies, 3 runs (24 atoms, 16 k-points, bands at 32 k-points): 14 to 20 s each on 16 vCPUs (AMD EPYC), summing to 49 s.", "Together these used 45 vCPU-minutes."]}}